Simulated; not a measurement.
{"formula": "Rb2Na2CeS4", "space_group": "C2/m", "property": "spin–orbit splittings at the band edges", "method": {"name": "r²SCAN with spin–orbit coupling", "program": "dft", "known_error": "In our tests on 11 semiconductors with no atom heavier than tellurium, r²SCAN's split-off energies were typically 5% under the measured ones (in Carrier and Wei, arXiv:cond-mat/0403409), while its gaps are usually too narrow, and its spin splittings have had only one test against measurement (Sakano et al., arXiv:1205.3005)."}, "notes": ["The bands, and so the gap, were made self-consistent with spin–orbit coupling, with no atom moved.", "The crystal has an inversion, which with time reversal keeps every level twofold, so no band's spins are split.", "Coordinates of k are in the reciprocal axes of the conventional cell.", "The remaining notes are on the crystal's structure and ground state.", "r²SCAN leaves the 4f electron of trivalent Ce at the Fermi level, which can make an insulator a metal. A partly filled 4f shell has several states in r²SCAN, and a calculation can end in one that is up to 0.1 eV per atom above the lowest.", "The gap in r²SCAN+rVV10 is typically 20 to 30% too narrow, by our tests."], "caution": "The crystal's structure or ground state is in some doubt; see the notes after the results.", "values": {"r²SCAN_gap_without_the_coupling_eV": 1.29, "r²SCAN_gap_with_the_coupling_eV": 1.19, "valence_top_at": "zone-boundary point k = (1, 0, 0)", "conduction_bottom_at": "zone-boundary point k = (0.5, 0.5, 0)", "valence_spin_splitting_meV": 0, "valence_spin_splitting_coefficient_α_eV_Å": 0, "conduction_spin_splitting_meV": 0, "conduction_spin_splitting_coefficient_α_eV_Å": 0}, "structure": {"cell": {"a": 15.734, "b": 4.289, "c": 7.794, "beta": 111.44}, "sites": [["Rb", "4i", 0.1371, 0, 0.555], ["Na", "4i", 0.32, 0, 0.0244], ["Ce", "2a", 0, 0, 0], ["S", "4i", 0.187, 0, 0.1767], ["S", "4i", 0.4951, 0, 0.229]], "relaxed_in": "r²SCAN+rVV10", "starting_structure": "a calculated one from the Alexandria database"}, "ground_state": {"method": "r²SCAN+rVV10", "program": "dft", "energy_above_hull_meV_per_atom": 61, "magnetic_order": "none"}, "notes_on_the_results": {"notes": ["Without the coupling, neither edge is a threefold level that lies clear of the other bands, so no split-off energy is given.", "The remaining notes are on the crystal's structure and ground state.", "Its Ce comes out tetravalent, with no moment, which is doubtful in a compound without N, O, F or Cl: in our tests Ce was trivalent in all 30 such compounds that had a gap and a measured structure, though most of their formulas ask for that. So the real crystal, if it exists, may have moments on Ce, and then a narrower gap or none, whatever the method's usual error."]}, "run_times": {"this_property": ["r²SCAN single point, 2 runs (9 atoms): 9 s (48 k-points) and 16 s (160 k-points) on 4 vCPUs (Intel Xeon).", "r²SCAN single point with band energies, 2 runs (9 atoms, 48 k-points): 11 s (bands at 10 k-points) and 20 s (bands at 88 k-points) on 4 vCPUs (Intel Xeon).", "r²SCAN+SOC single point with band energies (9 atoms, 48 k-points, with a search for the band edges over many further k-points): 5 s on 16 vCPUs (AMD EPYC).", "Together these used 5.1 vCPU-minutes."]}}